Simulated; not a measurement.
{"formula": "Sn2ClF3", "space_group": "P2_1/m", "property": "refractive index and optical absorption", "method": {"name": "r²SCAN+rVV10 by independent particles, moved to HSE06's gap, without excitons, local fields, phonons or spin–orbit coupling", "program": "dft", "known_error": "In our tests on 54 crystals with direct gaps over 1.2 eV, it missed the refractive index measured below the gap by 3% on average, while Abbe numbers were about a quarter too high, and absorption near the edge was often only half the measured."}, "notes": ["Local fields would lower the index and the absorption most for light polarised perpendicular to its chains.", "The onsets share the error of HSE06's gap. In our tests on 31 oxides and halides of Zn, Cd, Ga, In, Ge, Sn or Sb, HSE06's gap was nearly always narrower than the measured one, by 0.55 eV on average.", "The remaining notes are on the crystal's structure and ground state.", "The gap of a halide in r²SCAN+rVV10 is typically 25 to 35% too narrow, by our tests."], "values": {"refractive_index_at_long_wavelengths": 1.95, "electronic_permittivity": 3.79, "refractive_index_at_589_nm": 2.02, "refractive_index_at_589_nm_by_polarisation": {"at 40° from a": 1.93, "along b": 2.05, "at 29° from c": 2.06}, "birefringence_at_long_wavelengths": 0.115, "birefringence_at_589_nm": 0.132, "abbe_number": 18, "onset_of_direct_absorption_at_1_per_μm_eV": 4.12, "onset_above_band_gap_eV": 0.16, "onset_of_direct_absorption_at_10_per_μm_eV": 4.52, "direct_absorption_at_589_nm_per_μm": 0, "efficiency_of_an_ideal_solar_cell_0.5_μm_thick_by_direct_absorption_percent": 0.0}, "structure": {"cell": {"a": 4.309, "b": 8.29, "c": 6.89, "beta": 101.22}, "sites": [["Sn", "4f", 0.2151, 0.0221, 0.269], ["Cl", "2e", 0.4573, 0.25, 0.0199], ["F", "2e", 0.2069, 0.25, 0.4057], ["F", "4f", 0.288, 0.5389, 0.5923]], "relaxed_in": "r²SCAN+rVV10", "starting_structure": "a calculated one from the Alexandria database"}, "ground_state": {"method": "r²SCAN+rVV10", "program": "dft", "energy_above_hull_meV_per_atom": 33, "magnetic_order": "none"}, "notes_on_the_results": {"notes": ["Every transition is moved up by 0.63 eV, which makes the least direct gap 3.97 eV, as in HSE06. That is also its band gap, to within 0.02 eV.", "The transition across r²SCAN+rVV10's least direct gap, at Γ, is forbidden or nearly so: its Kane energy 2|p|²/m is under 0.01 eV. The first transition at that point whose mean Kane energy is 1 eV or more lies 0.29 eV higher.", "Some polarisation reaches 1 per μm at 4.10 eV, and at 4.48 eV all of them do, a spread of 0.38 eV. The first polarisation lies along b and the last at 5° from a, 90° apart.", "Up to 11 eV, the mean ε₂, smoothed by 0.1 eV, has peaks of 4.9 at 5.4 eV and 5.3 at 6.1 eV.", "The remaining notes are on the crystal's structure and ground state.", "The crystal lies 33 meV per atom above another structure of this formula, one from the Materials Project in space group P2_13."]}, "run_times": {"this_property": ["HSE06 single point with band energies (12 atoms, 24 k-points, bands at 4 k-points): 24 s on 16 vCPUs (Intel Xeon).", "r²SCAN+rVV10 single point with independent-particle optics (12 atoms, 84 k-points, 103 bands, k·p interpolation between the k-points): 82 s on 4 vCPUs (Intel Xeon).", "r²SCAN+rVV10 single point with independent-particle optics (12 atoms, 84 k-points, 1 k-point for the optics, 23 empty bands): 45 s on 4 vCPUs (Intel Xeon).", "Together these used 15 vCPU-minutes."]}}